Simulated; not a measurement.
{"material": "amorphous Hf₅₆Y₃₄Ta₁₀ oxide", "nominal_atomic_percent": {"Hf": 19.44, "O": 65.28, "Ta": 3.47, "Y": 11.81}, "how_its_cells_were_made": "The learned potential PET-MAD-S 1.6 cooled 6 melts of about 100 atoms (starting temperature 4300 to 4500 K) at 97 to 300 K/ps, with its pressure corrected to DFT's, to 45% of their starting temperature, and then to 300 K in a few ps. VASP, in r²SCAN+rVV10 without spin, then relaxed each glass's atoms and volume at 0 K. Springs kept the hot anions from pairing. So fast a quench leaves more disorder than a real glass has, and the composition may really crystallise or unmix.", "cell": "Number 1 of 6. One cell's values scatter about the glass's.", "atoms_in_the_cell": {"Hf": 19, "O": 66, "Ta": 4, "Y": 12}, "structure": {"method": "A learned potential's quench, last relaxed in r²SCAN+rVV10 by our DFT code.", "cubic_cell_side_angstrom": 10.874, "positions_angstrom": {"Hf": [[7.32, 4.03, 3.66], [10.25, 0.21, 0.79], [1.77, 0.89, 5.96], [1.99, 8.48, 1.75], [4.02, 10.43, 0.45], [6.9, 2.86, 6.98], [7.11, 4.42, 0.7], [10.24, 3.86, 0.56], [6.62, 1.16, 9.78], [2.55, 5.06, 1.05], [10.26, 5.95, 3.02], [7.29, 1.02, 2.23], [4.45, 2.66, 1.24], [5.86, 6.19, 6.43], [1.87, 7.31, 5.88], [7.3, 8.58, 4.03], [8.33, 5.32, 8.68], [1.14, 5.37, 8.94], [7.7, 10.49, 6.8]], "O": [[5.62, 7.79, 3.36], [6.56, 4.26, 5.45], [5.7, 0.6, 0.8], [0.75, 2.84, 6.78], [3.13, 1.89, 7.27], [3.1, 6.77, 1.83], [8.63, 3.97, 10.15], [8.99, 9.32, 7.98], [10.26, 5.81, 7.77], [9.21, 5.7, 1.26], [6.27, 9.32, 5.87], [3.11, 3.36, 10.67], [3.32, 9.28, 8.04], [4.94, 6.92, 8.31], [6.48, 4.68, 7.94], [8.93, 7.89, 2.91], [3.93, 7.28, 5.76], [4.35, 4.62, 6.45], [9.08, 4.83, 4.16], [6.03, 2.96, 10.67], [1.99, 8.34, 4.04], [3.33, 10.65, 5.6], [8.24, 0.76, 0.33], [0.48, 8.7, 6.42], [3.86, 0.58, 9.63], [4.88, 8.52, 10.49], [7.89, 2.05, 4.08], [0.73, 5.44, 10.86], [8.48, 3.29, 1.77], [0.89, 0.36, 7.62], [10.8, 6.73, 4.85], [0.12, 2.1, 1.19], [6.03, 2.72, 2.51], [4.8, 4.87, 0.8], [8.81, 3.71, 7.27], [2.52, 2.55, 4.86], [0.22, 0.58, 9.9], [9.24, 1.0, 6.23], [9.28, 0.27, 2.76], [9.06, 6.98, 9.85], [3.16, 3.66, 2.41], [0.68, 4.55, 2.3], [0.21, 7.49, 1.89], [7.99, 1.43, 8.36], [3.73, 9.41, 2.17], [1.68, 5.26, 6.04], [1.77, 7.23, 8.17], [2.58, 4.11, 8.33], [7.42, 8.23, 0.73], [0.53, 0.33, 4.45], [3.1, 1.13, 1.43], [7.5, 6.92, 7.67], [10.06, 9.18, 10.84], [8.85, 9.49, 5.19], [5.54, 2.26, 8.36], [0.76, 10.13, 2.0], [6.76, 5.46, 2.4], [3.02, 6.05, 10.02], [7.39, 6.91, 5.24], [0.25, 3.41, 9.52], [2.33, 8.94, 10.63], [10.61, 2.77, 4.23], [6.67, 10.36, 3.21], [6.4, 10.28, 8.63], [6.72, 5.89, 10.22], [6.38, 1.08, 6.22]], "Ta": [[9.2, 7.66, 0.74], [3.49, 7.86, 9.16], [2.78, 3.69, 6.4], [9.61, 1.27, 4.41]], "Y": [[10.74, 9.12, 3.92], [5.36, 7.0, 1.43], [2.13, 1.94, 9.33], [10.1, 1.91, 8.2], [4.72, 4.58, 9.34], [4.6, 0.21, 7.41], [9.27, 7.64, 6.51], [0.37, 9.42, 8.66], [6.92, 8.17, 9.38], [10.42, 4.43, 5.89], [1.58, 2.26, 2.84], [4.2, 9.07, 4.38]]}}, "density": {"method": "The volume that VASP's r²SCAN+rVV10 gave after the learned potential's quench.", "known_error": "It was 4% from the measured density (root mean square) in 45 oxide glasses and dense films.", "g_per_cm3": 8.06}, "thermal_conductivity": {"method": "Calculated by the harmonic theory of Allen and Feldman, in r²SCAN+rVV10 without spin, by our plane-wave PAW DFT code. That relaxed the cell's atoms again at its volume, to 0.003 eV/Å, and found its force constants by perturbation theory, at 500 eV and Γ. They were interpolated to 4×4×4 wavevectors, with the long-ranged forces of the Born charges. A mode's diffusivity sums its couplings to the others by the heat flux, and we gave that sum's delta function a Gaussian's standard deviation of 1 meV, which is four spacings of the lower half of the modes. The modes have Bose–Einstein statistics, and the structure is frozen at every temperature. Anharmonicity, the long free paths of sound waves, any electrons' heat and a film's interfaces are left out.", "known_error": "It usually reads low, and it failed its check on films. For about 55 bulk oxide glasses at room temperature, it gave a median 0.8 of the measured value, and 0.65 to 1.1 for eight in ten. About a quarter of those were measured as diffusivities, which we multiplied by our own heat capacities. For 19 oxide and nitride films the median was 0.8 too, but that range was 0.5 to 1.6, and it predicted the changes between one laboratory's films no better than assuming none. In–Zn and In–Ga–Zn oxides read 0.45 to 0.75, and no oxide of Hf or Zr could be checked. Other temperatures are nearly unchecked, and the cold values can be much lower still, as Si₃N₄'s was at 100 K.", "at_300_k_w_per_m_k": 0.858, "along_x_y_and_z_at_300_k_w_per_m_k": [0.869, 0.84, 0.865], "by_temperature_w_per_m_k": {"100 K": 0.429, "150 K": 0.593, "200 K": 0.713, "250 K": 0.798, "300 K": 0.858, "400 K": 0.932, "500 K": 0.972, "600 K": 0.996}}, "dielectric_response": {"method": "Perturbation theory in r²SCAN+rVV10 by our DFT code, on a shifted 2×2×2 mesh, with the ions' part from the harmonic modes at Γ. One soft mode can dominate that part in a cell.", "known_error": "These weren't themselves checked against measurements. In 356 oxide cells both constants were a median 2% above those of a method in VASP, whose static constant erred by about 25% against measured oxides. That one was 1.6 to 1.8 times too high for five of nine films with much La or Zr, and only 0.4 to 0.6 of the four highest measured constants, those of Nb₂O₅, SrTa₂O₆, LaLuO₃ and a bismuth borate.", "electronic_dielectric_constant": 4.28, "static_dielectric_constant": 21.0, "mean_born_charges_e": {"Hf": 4.95, "O": -2.47, "Ta": 5.53, "Y": 3.92}}, "notes_on_the_results": {"remarks": ["2 of the 6 melts showed Bragg peaks at first, and ended amorphous only when cooled again, faster."]}, "run_times": ["r²SCAN+rVV10 relaxation, perturbation theory with a field and Allen–Feldman sums in our DFT code (101 atoms): 829 s on 16 vCPUs (AMD EPYC)."]}